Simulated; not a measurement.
{"formula": "GeIrS3", "space_group": "P2_1/m", "property": "band gap", "method": {"name": "HSE06, without phonons or spin–orbit coupling, but for the values that name the coupling", "program": "dft", "known_error": "In our tests HSE06 closed several narrow gaps, of up to 0.3 eV, and an optical one of 0.75 eV. A zero can also be false where the real crystal has a lower symmetry."}, "notes": ["The calculation keeps the crystal's symmetry, so it could miss a gap that needs orbitals or charges to order, or atoms to pair."], "values": {"band_gap_eV": 0.0, "band_gap_with_spin_orbit_eV": 0.0}, "structure": {"cell": {"a": 6.128, "b": 3.544, "c": 8.623, "beta": 91.56}, "sites": [["Ge", "2e", 0.0825, 0.25, 0.201], ["Ir", "2e", 0.4199, 0.25, 0.8254], ["S", "2e", 0.0936, 0.25, 0.6714], ["S", "2e", 0.4273, 0.25, 0.3185], ["S", "2e", 0.7099, 0.25, 0.0165]], "relaxed_in": "r²SCAN+rVV10", "starting_structure": "a calculated one from the Alexandria database"}, "ground_state": {"method": "r²SCAN+rVV10", "program": "dft", "energy_above_hull_meV_per_atom": 107, "band_gap_eV": 0.0, "band_gap_with_spin_orbit_eV": 0.0, "magnetic_order": "none"}, "notes_on_the_results": {"notes": ["When HSE06 is made self-consistent with spin–orbit coupling, there is still no gap."]}, "run_times": {"this_property": ["HSE06 single point with band energies (10 atoms, 96 k-points, bands at 9 k-points): 25 s on 16 vCPUs (AMD EPYC).", "HSE06 single point (10 atoms, 96 k-points): 18 s on 16 vCPUs (AMD EPYC).", "r²SCAN+SOC single point with band energies (10 atoms, 144 k-points, with a search for the band edges over many further k-points): 15 s on 16 vCPUs (AMD EPYC).", "HSE06+SOC single point with band energies (10 atoms, 96 k-points, bands at 1 k-point): 2.8 min on 16 vCPUs (AMD EPYC).", "r²SCAN single point (10 atoms, 48 k-points): 5 s on 4 vCPUs (AMD EPYC).", "r²SCAN single point (10 atoms, 448 k-points): 6 s on 16 vCPUs (AMD EPYC).", "r²SCAN single point with band energies (10 atoms, 240 k-points, bands at 332 k-points): 10 s on 16 vCPUs (AMD EPYC).", "Together these used 65 vCPU-minutes."]}}